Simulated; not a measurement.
{"material": "amorphous SiO₂/largely crystalline HfO₂ with an oxide layer of 75% B and 25% Pm", "family": "dipole layers between amorphous silica and largely crystalline hafnia", "design": {"dopant": "B", "codopant": "Pm", "share": 25}, "added_cations_1e14_per_cm2": {"B": 5.44, "Pm": 1.81}, "method": "Learned potentials made this structure. NEP89 quenched the two films, and PET-MAD relaxed them, and then, with every mass set to 25 u, melted the middle of the stack at 5000 K, held it at 3200 K for 4.5 ps, cooled it to 1400 K in 9 ps and then to 100 K, and relaxed it. r²SCAN in our DFT code at 500 eV (PAW, Γ point, dipole correction) then relaxed it for up to 12 steps, towards 0.12 eV/Å. Atoms tagged 0 stayed where the potentials put them, and those tagged 2 moved as one body. The undoped stacks' and crystalline oxides' values were calculated beforehand in our DFT code, with the same PAW files. A threshold shift is the vacuum step of a blank, which is the same stack with a layer of HfO₂, less this stack's. The learned potential is poor for open 4f shells, so it melted La in place of Pm, and only the DFT relaxation tells the two apart. There Pm is trivalent, with its 4f electrons held in the core, so their levels are left out of the gap.", "check_against_measurements": "This method missed its check: for six elements, differences between mean shifts were 0.32 V off, where 0.25 was allowed and predicting no change gives 0.44. That supports a large change's direction, and not its size. The other quantities are unchecked. No measured shift was compared for B. No measured shift was compared for Pm.", "limits": "There is no silicon channel, gate metal or fixed charge, and the layer was put at the interface by hand. The potentials have no explicit long-range electrostatics. PET-MAD's energies favour large dipoles more than r²SCAN's do, so it probably exaggerates differences between layers. The slab's free faces can set its gap. The melt's height is fixed by an assumed volume for each oxide, which the added thickness mostly repeats.", "note": "This is one small glass. Its step scatters from glass to glass by 0.6 to 1.2 V, depending on the layer, so only the mean of many is a prediction. A state's shares are as our DFT code divides it among the atoms, and another division would give other shares.", "caution": "Some of these results are doubtful; see the notes after them.", "zero_of_the_shifts": "The blank only adds HfO₂ to HfO₂, which should shift nothing, yet its vacuum step lies 0.26 ± 0.05 V from that of the stack with no layer, for an unknown cause. So the zero of these shifts is unsure by about that much, and those from the blank were mostly more negative than the measured ones.", "threshold_shift_of_all_cells_V": {"mean": -0.311, "standard_error": 0.077, "cells": 128, "mean_from_the_stack_with_no_layer": -0.047}, "r2SCAN": {"vacuum_step_hafnia_less_silica_eV": -0.544, "slab_gap_eV": 4.257, "highest_filled_state_shares": {"Si": 0.0, "O": 0.96, "Hf": 0.03, "B": 0.01, "Pm": 0.0}, "lowest_empty_state_shares": {"Si": 0.03, "O": 0.42, "Hf": 0.52, "B": 0.01, "Pm": 0.02}, "threshold_shift_V": -0.929, "largest_force_left_eV_per_angstrom": 0.078, "dopants": {"B": {"effective_coordination_number": 2.94, "oxygen_bond_angstrom": 1.374, "share_of_its_oxygens_on_Si": 0.29, "share_of_its_oxygens_on_Hf": 0.65}, "Pm": {"effective_coordination_number": 5.21, "oxygen_bond_angstrom": 2.347, "share_of_its_oxygens_on_Si": 0.6, "share_of_its_oxygens_on_Hf": 0.4}}, "Si_O_Si_bridges": 42, "oxygens_on_one_Si": 12, "O_O_bonds": 0}, "structure_from_the_learned_potentials": {"cell_angstrom": [10.5, 10.5, 29.0], "elements": "Si Si O O O O O Si O O Si O O O Si O O O Si O O Si Si O O O O Si O O O O Si O Si O Si O Si O O O O O Si O Si Si Si O O Si Si O O O O O O Si O O O O O Si O Si Si O Si O O O O Hf O Hf Hf Hf O O O O O O Hf Hf Hf O O O Hf Hf Hf O O O O O Hf O O O O Hf Hf O O Hf O Hf O O O Hf Hf O O O Hf Hf O O Hf O Hf Hf O Hf O Hf O O O O O O O O O O O O O O O O O B O Pm B B O O O Pm O B B O B O", "tags": "00011101010000001100100100011011000111101101111110000000010110110001011022212212211211211212211211212222111122221212121212111122212211111111222211111111111111111111", "positions_angstrom": [[7.484, 8.54, 6.295], [7.099, 0.85, 6.284], [1.597, 6.34, 5.953], [5.542, 0.262, 12.098], [5.65, 4.815, 12.523], [6.72, 8.434, 13.353], [4.735, 9.194, 8.962], [1.396, 8.794, 11.452], [6.748, 2.186, 5.417], [0.08, 8.103, 10.729], [2.865, 2.581, 6.42], [6.34, 3.605, 7.528], [8.898, 7.745, 6.342], [1.711, 3.65, 5.983], [1.023, 4.974, 6.594], [5.766, 0.5, 7.183], [3.041, 5.02, 12.285], [8.094, 4.242, 11.796], [5.43, 6.338, 6.059], [4.28, 2.982, 5.78], [7.251, 2.061, 11.412], [6.027, 9.98, 8.434], [9.657, 0.68, 8.114], [10.234, 4.568, 10.01], [5.428, 6.012, 7.674], [2.886, 7.628, 7.91], [1.308, 4.886, 8.196], [4.255, 5.071, 13.366], [1.738, 6.263, 10.332], [9.919, 5.189, 6.403], [6.54, 0.394, 9.648], [8.986, 7.018, 13.244], [6.574, 5.019, 8.311], [10.076, 2.051, 8.908], [5.82, 3.424, 5.987], [1.718, 2.613, 10.387], [5.873, 1.227, 10.882], [3.986, 3.996, 14.514], [3.201, 5.666, 10.791], [6.456, 7.503, 5.629], [4.504, 2.018, 10.311], [7.214, 6.727, 11.379], [7.07, 8.876, 7.843], [1.829, 7.761, 18.363], [6.783, 5.163, 11.42], [6.436, 4.751, 9.886], [7.852, 7.797, 12.416], [2.664, 3.416, 15.337], [9.7, 9.473, 10.734], [3.097, 2.569, 8.02], [2.08, 8.963, 5.824], [1.762, 10.338, 6.654], [2.645, 7.499, 6.305], [8.332, 1.097, 7.304], [2.472, 10.2, 8.098], [7.482, 9.965, 5.483], [10.321, 6.966, 8.353], [2.579, 9.028, 10.337], [4.007, 6.961, 5.616], [0.592, 5.805, 9.307], [8.882, 6.491, 15.545], [2.395, 1.121, 5.899], [9.403, 10.085, 9.285], [3.571, 4.418, 9.808], [0.201, 0.15, 6.983], [9.241, 6.435, 7.232], [7.943, 5.784, 7.923], [0.111, 2.979, 10.121], [3.154, 8.936, 8.832], [8.379, 9.169, 11.603], [3.248, 2.859, 9.623], [5.884, 4.93, 5.331], [5.566, 4.237, 21.652], [5.568, 7.738, 21.646], [8.093, 0.744, 21.847], [5.729, 7.673, 19.374], [8.091, 7.742, 21.844], [4.309, 0.737, 23.23], [10.471, 0.921, 19.627], [9.559, 4.24, 23.242], [2.839, 7.734, 21.837], [4.141, 8.73, 14.751], [2.696, 0.619, 13.309], [0.319, 0.75, 21.648], [0.002, 0.689, 14.498], [9.444, 6.47, 19.448], [4.311, 4.235, 23.235], [1.012, 1.547, 13.145], [2.565, 9.68, 18.227], [5.599, 2.489, 23.61], [6.397, 2.44, 20.03], [0.315, 4.238, 21.659], [9.559, 7.741, 23.231], [2.722, 5.946, 17.81], [5.578, 4.269, 19.481], [3.16, 2.483, 23.664], [4.441, 9.172, 18.716], [8.466, 0.26, 16.335], [0.351, 9.492, 23.593], [2.118, 9.757, 16.235], [1.728, 9.488, 22.125], [0.317, 7.736, 21.648], [2.843, 0.74, 21.839], [3.16, 9.485, 23.651], [6.672, 4.125, 17.812], [5.63, 0.584, 19.431], [10.145, 4.528, 19.591], [8.24, 2.482, 16.994], [8.41, 5.996, 23.663], [9.563, 0.741, 23.233], [5.57, 0.748, 21.65], [1.724, 2.488, 22.138], [9.397, 9.758, 19.79], [5.599, 9.488, 23.597], [2.278, 4.457, 16.516], [6.975, 5.99, 22.135], [0.015, 8.212, 19.457], [8.091, 4.241, 21.856], [6.867, 7.507, 17.799], [3.161, 5.99, 23.661], [3.548, 0.23, 15.064], [6.978, 9.492, 22.134], [9.54, 2.635, 19.616], [9.486, 8.692, 14.809], [8.574, 6.686, 17.484], [1.53, 9.656, 20.024], [4.308, 7.735, 23.225], [1.723, 5.985, 22.138], [8.412, 9.491, 23.662], [10.368, 9.955, 16.135], [0.35, 5.992, 23.609], [6.975, 2.491, 22.14], [6.624, 9.451, 20.059], [6.695, 0.823, 17.822], [0.625, 0.349, 17.85], [3.541, 6.94, 16.249], [6.696, 5.931, 20.077], [4.29, 6.814, 10.812], [3.79, 3.369, 19.183], [4.363, 6.576, 13.986], [8.412, 2.49, 23.669], [5.599, 5.989, 23.602], [0.351, 2.487, 23.612], [2.84, 4.236, 21.853], [5.488, 0.576, 15.037], [2.108, 8.313, 12.743], [4.388, 6.047, 18.91], [3.046, 1.962, 15.921], [8.98, 4.593, 17.791], [8.3, 2.936, 11.556], [1.409, 5.26, 19.294], [4.445, 8.558, 12.304], [7.923, 3.689, 17.547], [7.769, 1.186, 17.092], [1.52, 3.135, 14.164], [0.445, 10.276, 11.559], [1.766, 2.273, 19.926], [7.266, 0.081, 14.075], [9.836, 8.272, 17.488], [3.979, 7.419, 15.083], [3.024, 2.266, 19.325], [3.572, 1.028, 18.945], [9.152, 7.39, 14.579], [9.693, 2.487, 11.465]]}, "structure_after_r2SCAN": {"cell_angstrom": [10.5, 10.5, 29.0], "elements": "Si Si O O O O O Si O O Si O O O Si O O O Si O O Si Si O O O O Si O O O O Si O Si O Si O Si O O O O O Si O Si Si Si O O Si Si O O O O O O Si O O O O O Si O Si Si O Si O O O O Hf O Hf Hf Hf O O O O O O Hf Hf Hf O O O Hf Hf Hf O O O O O Hf O O O O Hf Hf O O Hf O Hf O O O Hf Hf O O O Hf Hf O O Hf O Hf Hf O Hf O Hf O O O O O O O O O O O O O O O O O B O Pm B B O O O Pm O B B O B O", "tags": "00011101010000001100100100011011000111101101111110000000010110110001011022212212211211211212211211212222111122221212121212111122212211111111222211111111111111111111", "positions_angstrom": [[7.484, 8.54, 6.295], [7.099, 0.85, 6.284], [1.597, 6.34, 5.953], [5.474, 0.223, 12.035], [5.637, 4.881, 12.515], [6.556, 8.411, 13.164], [4.735, 9.194, 8.962], [1.345, 8.826, 11.426], [6.748, 2.186, 5.417], [0.039, 8.104, 10.716], [2.865, 2.581, 6.42], [6.34, 3.605, 7.528], [8.898, 7.745, 6.342], [1.711, 3.65, 5.983], [1.023, 4.974, 6.594], [5.766, 0.5, 7.183], [3.033, 5.046, 12.218], [8.056, 4.231, 11.78], [5.43, 6.338, 6.059], [4.28, 2.982, 5.78], [7.236, 2.03, 11.443], [6.027, 9.98, 8.434], [9.657, 0.68, 8.114], [10.21, 4.584, 9.991], [5.428, 6.012, 7.674], [2.886, 7.628, 7.91], [1.308, 4.886, 8.196], [4.216, 5.146, 13.323], [1.736, 6.286, 10.299], [9.919, 5.189, 6.403], [6.54, 0.414, 9.63], [8.896, 7.104, 13.12], [6.574, 5.019, 8.311], [10.076, 2.051, 8.908], [5.82, 3.424, 5.987], [1.706, 2.658, 10.373], [5.85, 1.226, 10.866], [3.901, 4.099, 14.481], [3.208, 5.706, 10.742], [6.456, 7.503, 5.629], [4.496, 2.037, 10.294], [7.213, 6.712, 11.221], [7.07, 8.876, 7.843], [1.586, 7.973, 18.15], [6.758, 5.168, 11.389], [6.414, 4.699, 9.87], [7.745, 7.823, 12.267], [2.528, 3.522, 15.232], [9.656, 9.472, 10.697], [3.097, 2.569, 8.02], [2.08, 8.963, 5.824], [1.762, 10.338, 6.654], [2.645, 7.499, 6.305], [8.332, 1.097, 7.304], [2.472, 10.2, 8.098], [7.482, 9.965, 5.483], [10.321, 6.966, 8.353], [2.56, 9.049, 10.331], [4.007, 6.961, 5.616], [0.585, 5.811, 9.301], [8.663, 6.646, 15.411], [2.395, 1.121, 5.899], [9.39, 10.06, 9.235], [3.577, 4.45, 9.764], [0.201, 0.15, 6.983], [9.241, 6.435, 7.232], [7.943, 5.784, 7.923], [0.099, 3.003, 10.098], [3.154, 8.936, 8.832], [8.288, 9.204, 11.493], [3.249, 2.889, 9.614], [5.884, 4.93, 5.331], [5.266, 4.487, 21.395], [5.269, 7.987, 21.389], [7.794, 0.994, 21.589], [5.448, 7.93, 19.121], [7.791, 7.992, 21.586], [4.01, 0.987, 22.972], [10.184, 1.132, 19.374], [9.26, 4.489, 22.984], [2.54, 7.984, 21.58], [4.009, 8.84, 14.584], [2.6, 0.726, 13.152], [0.019, 1.0, 21.391], [-0.19, 0.796, 14.27], [9.16, 6.684, 19.242], [4.011, 4.485, 22.978], [0.908, 1.656, 12.998], [2.306, 9.906, 18.003], [5.3, 2.739, 23.352], [6.109, 2.697, 19.773], [0.015, 4.487, 21.401], [9.26, 7.99, 22.973], [2.455, 6.128, 17.621], [5.289, 4.515, 19.226], [2.86, 2.733, 23.407], [4.191, 9.427, 18.416], [8.244, 0.501, 16.095], [0.051, 9.742, 23.335], [1.886, 9.905, 16.01], [1.428, 9.738, 21.868], [0.018, 7.986, 21.391], [2.544, 0.99, 21.582], [2.861, 9.735, 23.393], [6.361, 4.366, 17.538], [5.36, 0.839, 19.169], [9.843, 4.725, 19.359], [7.948, 2.731, 16.708], [8.11, 6.245, 23.406], [9.263, 0.991, 22.976], [5.27, 0.997, 21.393], [1.424, 2.737, 21.881], [9.137, 9.961, 19.532], [5.299, 9.738, 23.34], [2.06, 4.584, 16.356], [6.676, 6.24, 21.878], [-0.234, 8.409, 19.22], [7.791, 4.49, 21.598], [6.571, 7.771, 17.534], [2.861, 6.24, 23.404], [3.426, 0.355, 14.912], [6.678, 9.742, 21.876], [9.231, 2.834, 19.371], [9.084, 8.892, 14.631], [8.264, 6.895, 17.323], [1.252, 9.891, 19.774], [4.008, 7.984, 22.968], [1.423, 6.234, 21.88], [8.113, 9.741, 23.404], [10.143, 10.121, 15.938], [0.05, 6.242, 23.352], [6.676, 2.741, 21.883], [6.332, 9.701, 19.802], [6.466, 1.053, 17.589], [0.371, 0.56, 17.596], [3.327, 7.072, 16.07], [6.428, 6.176, 19.801], [4.275, 6.871, 10.775], [3.484, 3.629, 18.903], [4.29, 6.679, 13.875], [8.112, 2.74, 23.412], [5.299, 6.239, 23.344], [0.052, 2.737, 23.355], [2.54, 4.486, 21.595], [5.356, 0.647, 14.91], [2.046, 8.327, 12.711], [4.1, 6.294, 18.721], [2.918, 2.066, 15.813], [8.67, 4.805, 17.584], [8.268, 2.93, 11.546], [1.101, 5.481, 19.067], [4.331, 8.604, 12.257], [7.615, 3.92, 17.288], [7.512, 1.429, 16.827], [1.42, 3.224, 14.029], [0.394, 10.297, 11.487], [1.472, 2.518, 19.659], [7.114, -0.002, 13.979], [9.568, 8.462, 17.266], [3.831, 7.534, 14.933], [2.733, 2.513, 19.063], [3.294, 1.271, 18.72], [8.914, 7.539, 14.445], [9.675, 2.505, 11.436]]}, "notes_on_the_results": {"known_limit": "Where our DFT code holds a lanthanide's 4f shell in the core, it uses pslibrary's PAW files with an added f projector. That projector was set by agreement with VASP, so a repeat in VASP isn't wholly independent. "}, "run_times": ["melt and quench of 2 cells with the learned potential PET-MAD, 64 runs (164 atoms): 3,337 to 7,454 s each on 4 vCPUs (AMD EPYC).", "r²SCAN relaxation in our DFT code, 128 runs (164 atoms): 127 to 736 s each on 16 vCPUs (AMD EPYC, Intel Xeon).", "HSE06 single point in our DFT code, 4 runs (164 atoms): 388 to 731 s each on 16 vCPUs (AMD EPYC, Intel Xeon)."]}